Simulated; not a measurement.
{"formula": "SrTiVO5", "space_group": "C2/c", "property": "surface energy and work function", "of": {"face": "(0 0 1)", "terminations": ["O, with Ti at 0.55 Å beneath it as cut", "O, with SrVO at 1.00 Å beneath it as cut"]}, "method": {"name": "r²SCAN on a slab", "program": "dft", "known_error": "In our r²SCAN tests on four faces of Fe and Ni, work functions were 0.25 to 1.0 eV too low, and Fe's mean surface energy matched measurement; other magnets' are untested."}, "notes": ["The slab was started in the crystal's magnetic order, and no other was tried at the face.", "The surface stress is rough: in our test on one face of a metal, it went from 0.8 to 1.9 N/m with the mesh and the thickness.", "The moments are sizes, for each element's outermost atoms, however deep those lie. Each is within a sphere whose radius is about 0.4 of its atom's shortest bond, so a change in that bond at the face changes the value by that alone.", "The cut parts a slightly buckled plane of atoms, and a face that ends in the whole plane can have very different values.", "The slab's two sides differ, so its energy and stress are their means, and any pair of numbers is in the order of the terminations.", "In r²SCAN+U (U = 1.4 eV on Ti and 1 eV on V) the crystal has a gap of 0.36 eV. Here it's relaxed and cut without the U, which our slabs keep only for closed shells, or for magnets with a clear gap. The slab's d or f electrons may still have settled in other orbitals than the crystal's, which isn't checked directly.", "The slab's atoms weren't shaken in DFT, so any distortion that orders the orbitals at the face may have been missed. In our tests with a U on six faces whose ions have a choice of orbitals, shaking lowered two surface energies, by 12 and 23%.", "The slab is bare and stoichiometric. A learned potential (PET-OMat) chose its cut and starting positions, from which r²SCAN relaxed it, with its middle held. A reconstruction may have been missed, and no other thickness was tried.", "The remaining notes are on the crystal's structure and ground state.", "Without a U, r²SCAN can turn an insulating oxide or halide with moments into a metal.", "r²SCAN can give a metal moments that are too large, or that the real one lacks, and can choose the wrong order."], "caution": "Some of these results are doubtful; see the notes after them.", "structure": {"cell": {"a": 6.714, "b": 9.227, "c": 7.216, "beta": 111.97}, "sites": [["Sr", "4e", 0, 0.3265, 0.25], ["Ti", "4a", 0, 0, 0], ["V", "4e", 0, 0.682, 0.25], ["O", "4e", 0, 0.059, 0.25], ["O", "8f", 0.0922, 0.2016, 0.6012], ["O", "8f", 0.1875, 0.4382, 0.9175]], "relaxed_in": "r²SCAN", "starting_structure": "a calculated one from the Alexandria database", "slab": {"atoms": 64, "thickness_A": 13.4, "surface_cell": {"a": 5.71, "b": 11.08, "gamma": 101.4}}}, "values": {"mean_surface_energy_J_per_m2": 1.22, "work_function_eV": [6.27, 2.82], "mean_tensile_surface_stress_averaged_over_directions_N_per_m": -2.0, "outer_atoms_move_out_from_slab_middle_A": [{"O": 0.57}, {"O": -0.08}], "moment_within_spheres_of_topmost_atoms_μB": [{"V": 0.64}, {"V": 0.68}], "their_moment_within_spheres_in_the_crystal_μB": [{"V": 0.65}, {"V": 0.65}]}, "ground_state": {"method": "r²SCAN", "program": "dft", "energy_above_hull_meV_per_atom": 53, "magnetic_order": "ferromagnetic", "kind_of_order_is_decided_in_this_method": false}, "notes_on_the_results": {"notes": ["Relaxing forms new V–O bonds of 1.91 Å in place of severed ones.", "It moves O atoms by up to 2.0 Å, so the values are of a face that has rearranged, and may no longer end as it was cut.", "The slab has a gap of 0.12 eV, at whose middle the Fermi level is taken.", "The cut breaks 9.7 Sr–O (2.57 to 2.64 Å), 6.5 Ti–O (1.88 to 2.01 Å) and 3.2 V–O (1.77 Å) bonds per nm², besides 3.2 Sr–O (3.27 Å) contacts, for the two new faces together.", "Another cut of this face gives 1.22 J/m², as the mean of its two sides.", "The remaining notes are on the crystal's structure and ground state.", "The magnetic order is undecided, since the lowest states are too close to rank with confidence.", "The gap depends on the order: in r²SCAN and on the same k-points, another state, with opposed spins and no net moment, has a gap of 0.23 eV."]}, "run_times": {"this_property": ["The learned potential PET-OMat, first guess at the structure, which DFT may not use (16 atoms): 16 s on 4 vCPUs (AMD EPYC).", "The learned potential PET-OMat, screening and relaxations of candidate slabs, 3 runs (at most 96 atoms): from 2.4 min (1 face) to 7.9 min (14 faces) on 16 vCPUs, summing to 13 min.", "r²SCAN relaxation in a fixed cell, 5 runs (spin-polarised, cell with vacuum): from 4.9 min (64 atoms, 20 k-points, 7 steps) to 13 min (64 atoms, 28 k-points, 8 steps) on 16 vCPUs (Intel Xeon), summing to 41 min.", "r²SCAN single point, 8 runs (spin-polarised): from 95 s (16 atoms, 1,008 k-points) to 11 min (64 atoms, 50 k-points, cell with vacuum) on 16 vCPUs (Intel Xeon), summing to 40 min.", "r²SCAN single point with band energies, 2 runs (64 atoms, spin-polarised, cell with vacuum): 4.5 min (48 k-points, bands at 14 k-points) and 9.4 min (50 k-points, bands at 22 k-points) on 16 vCPUs (Intel Xeon).", "Together these used 29 vCPU-hours.", "These runs were for 5 cuts of its faces together."]}}